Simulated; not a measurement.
{"formula": "NaYbSiO4", "space_group": "Pnma", "property": "band gap and magnetic moments under pressure", "method": {"name": "r²SCAN, from cells of slightly less and more volume with the shape and atoms relaxed, at 0 K", "program": "dft", "known_error": "In our tests of r²SCAN on nine mostly stiff crystals without moments, the gap's dE/d ln V was on average 1.0 eV from the measured one and its dE/dP 7 meV per GPa, though a soft crystal's error per GPa can be many times that, and those tests say nothing of a magnet's slopes."}, "notes": ["The slopes leave out spin–orbit coupling, which can change them.", "The remaining notes are on the crystal's structure and ground state.", "r²SCAN binds trivalent Yb too weakly, by about 0.6 eV for each Yb atom beyond its usual error, and divalent YbCl₂ by 0.4, in our tests against measurement. It also puts Yb's filled 4f levels too high, which narrows the gap of a compound of divalent Yb or closes it.", "Beside the open 4f shell of trivalent Ce, Eu or Yb, the gap in r²SCAN usually opens at the 4f levels, and was 4 to 8 times too narrow in our tests on five oxides.", "With spin–orbit coupling a gap in r²SCAN is usually too narrow, so it needn't be nearer the real one than the gap without.", "r²SCAN can choose the wrong magnetic order, or give one to a crystal that really has none."], "caution": "The crystal's structure or ground state is in some doubt; see the notes after the results.", "values": {"gap_slope_with_pressure_meV_per_GPa": 12.6, "gap_slope_with_log_volume_eV": -1.38, "least_direct_gap_slope_with_log_volume_eV": -1.38, "log_moment_slope_with_log_volume": 0.01, "hydrostatic_bulk_modulus_GPa": 110}, "structure": {"cell": {"a": 11.03, "b": 6.342, "c": 5.085}, "sites": [["Na", "4a", 0, 0, 0], ["Yb", "4c", 0.2206, 0.25, 0.4992], ["Si", "4c", 0.4006, 0.25, 0.9401], ["O", "4c", 0.0395, 0.25, 0.6655], ["O", "4c", 0.3877, 0.25, 0.2554], ["O", "8d", 0.1714, 0.5501, 0.2984]], "relaxed_in": "r²SCAN", "starting_structure": "a calculated one from the Materials Project"}, "ground_state": {"method": "r²SCAN", "program": "dft", "energy_above_hull_meV_per_atom": 0, "band_gap_eV": 0.85, "band_gap_with_spin_orbit_eV": 0.68, "magnetic_order": "ferromagnetic", "kind_of_order_is_decided_in_this_method": false}, "notes_on_the_results": {"notes": ["With 2% less and more volume (steps of 0.02 in ln V), and the shape and atoms relaxed, in the same magnetic order, the pressure changes by +2.29 and −2.10 GPa, which is a bulk modulus of 110 GPa. Each 1% of volume changes a by 0.29%, b by 0.37% and c by 0.35%.", "The r²SCAN gap changes by +24 meV when squeezed and by −31 meV when stretched, so dE/d ln V is −1.38 eV and dE/dP is 12.6 meV per GPa.", "The gap stays direct, so the least direct gap has nearly the same slope.", "The integral of the spin density's size, which is 0.15 μB per atom, changes by −0.01% when squeezed and by +0.01% when stretched, so d ln m/d ln V is 0.01. The net moment doesn't change.", "The remaining notes are on the crystal's structure and ground state.", "Learned potentials relaxed some other structures of this formula and put them higher, and DFT didn't calculate them, so one may still be lower.", "The magnetic order is undecided, since the lowest states are too close to rank with confidence.", "The gap depends on the order: in r²SCAN and on the same k-points, another state, with opposed spins and no net moment, has a gap that is 0.15 eV wider."]}, "run_times": {"this_property": ["r²SCAN relaxation in a fixed cell, 6 runs (28 atoms, 120 k-points, spin-polarised): from 1.9 min (1 step) to 7.2 min (7 steps) on 16 vCPUs (AMD EPYC), summing to 23 min.", "r²SCAN single point with band energies, 3 runs (28 atoms, 120 k-points, spin-polarised): from 31 s (bands at 28 k-points) to 53 s (bands at 39 k-points) on 16 vCPUs (AMD EPYC), summing to 2.1 min.", "Together these used 6.7 vCPU-hours."]}}